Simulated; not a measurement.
{"formula": "NaTa3O8", "space_group": "Ibam", "property": "point defect", "of": {"defect": "Gd on Na's site"}, "method": {"name": "r²SCAN supercell at one k-point, searched from several starting structures in PBEsol, relaxed in VASP, given its energies by single points in our DFT code, corrected for its size, and set against HSE06's band edges, with the 4f electrons of Gd held in the core, as many as Gd³⁺ has, but only in VASP", "program": "VASP 6.6.1 for the supercells' structures, with our DFT code for their energies, our DFT code for the band edges and the permittivity, and pydefect 0.10.1 for the correction", "known_error": "This sort of defect wasn't checked systematically, but donors' levels deeper than 0.1 eV were 0.4 eV from measured ones on average, and anion vacancies' 0.6 eV; any level at which the 4f shell of Gd gains or loses an electron is missing, and so is any charge that needs one; formation energies were 0.5 eV off for Schottky and Frenkel pairs, nearly all in halides, and a like calculation of neutral oxygen vacancies was 0.8 eV off. All those tests but the oxygen vacancies' had VASP's energies for the supercells, and not our DFT code's. The cells weren't relaxed again in our DFT code, which would usually change the energies only slightly."}, "notes": ["Charges from +2 to 0 were calculated, in a supercell of 96 atoms whose images lie 10.1 Å apart. There, at one mean-value k-point, away from Γ, VASP relaxed ten defect structures with PBEsol, and then, with r²SCAN, the best at each charge that the defect held. A relaxation stops, often at its first step in the second functional, once it is predicted to gain under 4 meV more in the first or 8 meV in the second, and that gain is counted. One that runs out of steps may have up to 50 meV left. The size correction (after Kumagai and Oba) uses a static permittivity of 22 to 74 by axis.", "Only the nearest neighbours are listed, so longer bonds may be left out. In such a compound of Ta, HSE06's gap may be too wide as well as too narrow, and the levels' depths err with it. The edges' error also passes into the formation energies of charged states, and of those with a shallow or localised carrier.", "The remaining notes are on the crystal's structure and ground state.", "A real form can lie above another if it is made at high pressure or temperature. DFT can also misrank two forms, as r²SCAN puts rutile above anatase, and hcp Co above bcc.", "In a wide-gap oxide of Ti, V, Nb, Ta, Mo or W, the gap in r²SCAN is typically 0 to 15% below the measured edge of absorption, by our tests."], "caution": "The crystal's structure or ground state is in some doubt; see the notes after the results.", "structure": {"cell": {"a": 7.244, "b": 10.411, "c": 7.024}, "sites": [["Na", "4a", 0, 0, 0.25], ["Ta", "4b", 0.5, 0, 0.25], ["Ta", "8j", 0.2395, 0.2628, 0], ["O", "8j", 0.0112, 0.8272, 0], ["O", "8j", 0.115, 0.4298, 0], ["O", "16k", 0.1947, 0.358, 0.2968]], "relaxed_in": "r²SCAN", "starting_structure": "a measured one from the Crystallography Open Database"}, "values": {"host_band_gap_eV": 4.23, "stable_charges": [2, 1, 0], "further_charges_may_be_stable": true, "transition_levels": [{"charges": "+2/+1", "above_valence_band_eV": 4.19, "below_conduction_band_eV": 0.04, "kind": "shallow donor"}, {"charges": "+1/0", "above_valence_band_eV": 4.22, "below_conduction_band_eV": 0.01, "kind": "shallow donor"}], "formation_energy_with_fermi_level_at_valence_band_top_eV": {"+2": -7.16, "+1": -2.97, "0": 1.25}, "formation_energy_with_fermi_level_in_mid_gap_eV": -2.93, "growth_for_these_energies": {"favours_the_defect": "most", "chemical_potentials_from_elements_at_0_K_eV": {"Gd": -4.48, "Na": -1.78}, "in_equilibrium_with": ["the phases into which the crystal would decompose, in its place", "solid Ta₂O₅ (structure by analogy)", "solid Na₂Ta₄O₁₁ from the Materials Project", "solid GdTa₇O₁₉ from the Materials Project", "solid NaTa₄O₈ from the Materials Project"]}}, "ground_state": {"method": "r²SCAN", "program": "our DFT code", "energy_above_hull_meV_per_atom": 8, "magnetic_order": "none"}, "notes_on_the_results": {"notes": ["Aligned by the mean electrostatic potential, HSE06's valence-band top lies 0.71 eV below r²SCAN's, and its conduction-band bottom 0.33 eV above r²SCAN's, whose gap is 3.20 eV with the supercell's settings. These values leave out spin–orbit coupling, which hardly changes the ground state's gap. Unless it is said below, a deep level stays put while those edges move, so its depth changes by that edge's shift.", "The formation energies and levels are from single points in our DFT code with r²SCAN, at the same k-point, on the structures that VASP relaxed: the perfect cell's and the defect's at a charge of +2. The elements' energies are our DFT code's too, as the chemical potentials are. The structures, the spins, the orbitals that decide which states count and the band masses are VASP's. So are r²SCAN's own gap and band edges above. In our DFT code, Gd's seven 4f electrons are in the valence, with their spins parallel to any others.", "The level (+2/+1) is shallow: no deeper state of its electron was found by a search that began in PBEsol, and a hydrogen-like model with a calculated band mass of 1.1 free-electron masses binds it by roughly 0.043 eV. The level (+1/0) is shallow: no deeper state of its electron was found by a search that began in PBEsol, and a hydrogen-like model with a calculated band mass of 1.1 free-electron masses binds it by roughly 0.011 eV.", "At a charge of +2, it has 8 O at 2.40 to 2.52 Å, where Na had 8 O at 2.52 to 2.68 Å.", "These energies put the crystal 6 meV per atom above its competing phases of other formulas, which is within the functional's error, so it is taken as level with them, which narrows the chemical potentials' range or fixes them.", "In VASP the 4f electrons of Gd are held in the core, so any band edge, level or trapping that they would bring is left out. No run was made at a negative charge, since the search stops where PBEsol shows no level of the defect's own for more electrons, so such a state isn't ruled out.", "O₂ is taken as no richer than at 1000 K and 1 bar, and all else is at 0 K. With the Fermi level less than 3.58 eV above the valence-band top its energy is below zero, so it would form until it had pushed the Fermi level back.", "The remaining notes are on the crystal's structure and ground state.", "The crystal lies 8 meV per atom above another structure of this formula, one built by analogy with a form of LiTa₃O₈, in space group C2/c."]}, "run_times": {"this_property": ["Our DFT code, r²SCAN single point, 3 runs: from 17 s (24 atoms, 48 k-points) to 91 s (96 atoms, 1 k-point) on 4 vCPUs (Intel Xeon), summing to 3.1 min.", "Our DFT code, HSE06 single point with band energies (24 atoms, 3×3×3 k-mesh, bands at 3 k-points): 69 s on 16 vCPUs (Intel Xeon).", "Our DFT code, r²SCAN single point with band energies (24 atoms, 4×4×4 k-mesh, bands at 4 k-points): 18 s on 4 vCPUs (Intel Xeon).", "Our DFT code, r²SCAN DFPT Γ-point phonons, permittivity and Born charges with their ground state (24 atoms, 48 k-points, further k-points of its own for the field's response): 2.7 min on 4 vCPUs (Intel Xeon 6975P-C).", "pydefect, finite-size charge corrections, 8 runs: 2 to 3 s each on 4 vCPUs (AMD EPYC), summing to 21 s.", "Its runs, timed or not, include those on the perfect crystal, and any on an element, but not those behind its hull of competing phases."]}}